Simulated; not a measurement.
{"material": "amorphous Ge₃₁Sb₁₁S₅₈", "family": "selector and phase-change alloys", "design": {"base": "S", "second": "Sb", "second_percent": 11, "third": "Ge", "third_percent": 31, "fourth": null, "fourth_percent": 0}, "nominal_atomic_percent": {"Ge": 31.0, "S": 58.0, "Sb": 11.0}, "method": "A learned potential (a NEP) cooled 6 melts of about 100 atoms (starting temperature 1200 K) at 0.7 K/ps, under 0.3 GPa, and another, PET-MAD, annealed them. r²SCAN+rVV10 then relaxed each glass's atoms and volume at 0 K. The melts were cooled under a load, which was chosen to bring six trial glasses near their measured densities. So fast a quench leaves more disorder than a real glass has, and the composition may really crystallise or unmix. VASP then calculated the cells in r²SCAN+rVV10 at one k-point, without spin. A cell counts as relaxed if no force is over 0.15 eV/Å. A learned potential proposes how the ions follow a strain or a field, and directions in which it slides are pinned. That can leave one cell's modulus a fifth too high. The moduli are Voigt's averages, an upper bound. Neighbours are counted within 0.4 Å of the sum of their covalent radii but not across four-membered rings, and their means are over the atoms. The mean bond length averages each kind of bond's median. The formation energy is from the elements' crystals and molecules, whose runs had their own cutoff and k-meshes, with no correction. The electrons' responses are plain r²SCAN's. The spectrum is of independent electrons on a finer mesh, with the empty bands raised by HSE06's shift. Tauc's line is fitted where α is 100,000 to 400,000 per cm. The index is at 1550 nm, from that spectrum alone. The index leaves out the defects' absorption, below the Tauc gap or under 0.25 eV in r²SCAN. A nearly gapless cell's index can be a fifth from the others'.", "check_against_measurements": {"summary": "Against measurements on chalcogenide films and glasses, this method's mean error, and its root-mean-square error in a change, were: density 3% low and 4% (32 cases, and 1 with no value); Young's modulus 14% low and 20% (32 cases); index 7% high and 11% (18 cases); dielectric constant κ 4% high and 24% (8 cases, and 2 with no value); Tauc gap 22% low and 29% (27 cases). Over amorphous materials of all sorts, they were 1% high and 2% for 50 bond lengths, and 1% high and 13% for 53 coordination numbers. Between like materials the Tauc gap did no better than predicting no change. There were too few cases to judge dielectric constant κ. No formation energy or thermal conductivity was compared.", "properties": {"density": {"bar": "met", "least_change_taken_as_resolved": "10%"}, "Young's modulus": {"bar": "missed, with an error in a change of 20%, against a bar of 13% and 44% for predicting no change", "least_change_taken_as_resolved": "22%"}, "refractive index": {"bar": "missed, with an error in a change of 11%, against a bar of 3.5% and 22% for predicting no change", "least_change_taken_as_resolved": "13%"}, "mean bond length": {"bar": "missed, with an error in a change of 2.7% among films, against a bar of 2% and 22% for predicting no change", "least_change_taken_as_resolved": "4%"}, "mean coordination number": {"bar": "missed, with an error in a change of 13% (15% among films), against a bar of 10% and 69% for predicting no change", "least_change_taken_as_resolved": "17%"}}, "failed": {"Tauc gap, between like materials": "an error in a change of 29%, against a bar of 9% and 24% for predicting no change"}}, "remarks": ["Tauc's line is fitted to the cells' mean r²SCAN spectrum of independent electrons, raised by that much, where α is 100,000 to 400,000 cm⁻¹."], "density_g_per_cm3": {"mean": 3.477, "standard_error": 0.027, "cells": 6}, "youngs_modulus_gpa": {"mean": 24.087, "standard_error": 1.286, "cells": 6}, "refractive_index": {"mean": 2.602, "standard_error": 0.028, "cells": 4}, "static_dielectric_constant": {"mean": 12.794, "standard_error": 0.563, "cells": 3}, "tauc_gap_ev": {"mean": 1.645, "standard_error": 0.034, "cells": 4}, "mean_coordination": {"mean": 2.727, "standard_error": 0.006, "cells": 6}, "mean_bond_length_angstrom": {"mean": 2.333, "standard_error": 0.004, "cells": 6}, "formation_energy_ev_per_atom": {"mean": -0.225, "standard_error": 0.004, "cells": 6}, "reuss_lower_bound_on_youngs_modulus_gpa": 21.166, "neighbours": {"Ge": {"Ge": {"number": 0.346, "median_distance_angstrom": 2.547}, "S": {"number": 3.2, "median_distance_angstrom": 2.251}, "Sb": {"number": 0.124, "median_distance_angstrom": 2.732}}, "S": {"Ge": {"number": 1.711, "median_distance_angstrom": 2.251}, "Sb": {"number": 0.454, "median_distance_angstrom": 2.5}}, "Sb": {"Ge": {"number": 0.348, "median_distance_angstrom": 2.732}, "S": {"number": 2.379, "median_distance_angstrom": 2.5}, "Sb": {"number": 0.303, "median_distance_angstrom": 2.935}}}, "spectrum": {"note": "Near and below the gap it includes the defect states that so fast a quench leaves.", "photon_energy_ev": [0.6, 1.1, 1.6, 2.1, 2.6, 3.1, 3.6, 4.1, 4.6], "epsilon_2": [0.0, 0.102, 0.79, 1.253, 2.647, 4.133, 5.577, 6.833, 7.707]}, "notes_on_the_results": {"remarks": ["Cell 2 gave no ions' response. The learned potential, which proposes the ions' moves, kept sliding into other minima.", "HSE06's highest filled and lowest empty levels at Γ, which may be a defect's, lie 1.32, 1.16, 1.68, 1.10 eV apart in the cells. It puts the six levels on each side of the gap 0.48 eV further apart, on average, than r²SCAN does.", "The cells' own indices are 2.576, 2.573, 2.573, 2.685, and those cells' mean density is 3.468 g/cm³."]}, "run_times": ["melt and quench on a learned NEP in LAMMPS, and an anneal on PET-MAD-S 1.6, 6 runs (96 to 104 atoms): 959 to 1,275 s each on 4 vCPUs (AMD EPYC).", "r²SCAN+rVV10 relaxation in VASP, 6 runs (96 to 104 atoms): 670 to 1,563 s each on 16 vCPUs (AMD EPYC, Intel Xeon).", "r²SCAN response to a field in VASP, 4 runs (96 to 104 atoms): 1,058 to 2,981 s each on 16 vCPUs (AMD EPYC, Intel Xeon).", "r²SCAN+rVV10 force constants in VASP, 3 runs (96 to 104 atoms): 518 to 879 s each on 16 vCPUs (AMD EPYC, Intel Xeon).", "r²SCAN+rVV10 elastic constants in VASP, 6 runs (96 to 104 atoms): 636 to 1,156 s each on 16 vCPUs (AMD EPYC, Intel Xeon).", "HSE06 levels in VASP, 4 runs (96 to 104 atoms): 107 to 176 s each on 16 vCPUs (AMD EPYC, Intel Xeon).", "r²SCAN optical spectrum in VASP, 4 runs (96 to 104 atoms): 439 to 710 s each on 16 vCPUs (AMD EPYC, Intel Xeon).", "r²SCAN+rVV10 force constants in VASP, with no result: 514 s on 16 vCPUs (AMD EPYC)."]}